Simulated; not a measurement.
{"formula": "Sc5Ir4Zn", "space_group": "P4/mmm", "property": "orbital make-up of the electronic states", "method": {"name": "r²SCAN, with Löwdin's projections of the states", "program": "our DFT code", "known_error": "In our tests on 61 crystals, our DFT code and VASP agreed within 0.05 eV on a centre and 1 point on a share nine times in ten, but another choice of orbitals often changes a share by 10 to 60% of itself, and typically moves a centre by 0.1 eV, or by 0.3 for an early metal's d and 0.7 for a metal's p."}, "notes": ["Our DFT code projects the states on free atoms' orbitals, made orthogonal by Löwdin's method, and our own script averages over energy, so counts and shares are approximate.", "A shell's centre is the mean energy of the middle 80% of its filled states, over all its element's atoms, and its marks are the means around their 10% and 90% points. Its count includes its share of the bonds, so a formally empty shell has one too.", "In our tests against measurement (in arXiv:1505.05245 and arXiv:2007.11150), r²SCAN put the d states of Zn and Cd 1.6 to 3.2 eV too high.", "Energies are from the Fermi level, and states are counted down to −12 eV, or −17 for Sc 3d and Zn 3d. A shell may have gaps between its marks, so its centre is a mean and needn't be a level. Weight in a distant band can pull a mark far out, and the centre too.", "Densities of states are of both spins, and are converged to about 5%, except beside narrow peaks and in dips. Those at the Fermi level are averaged over about 0.1 eV, so beside a steep edge they take in its tail.", "The rest of the states lies in shells that aren't named, such as most elements' outer s, or in no orbital, as between the atoms. Most metals' empty p shells aren't projected on, so their neighbours' counts and shares take in part of that weight.", "The d shell of Sc is wide enough to take in part of the neighbours' states, so its weight in the filled states and at the Fermi level can be too high.", "These states are calculated without spin–orbit coupling, which would split Ir 5d."], "structure": {"cell": {"a": 3.199, "c": 16.519}, "sites": [["Sc", "1a", 0, 0, 0], ["Sc", "2g", 0, 0, 0.1964], ["Sc", "2g", 0, 0, 0.3932], ["Ir", "2h", 0.5, 0.5, 0.0985], ["Ir", "2h", 0.5, 0.5, 0.2967], ["Zn", "1d", 0.5, 0.5, 0.5]], "relaxed_in": "r²SCAN", "starting_structure": "a calculated one from the Alexandria database"}, "values": {"filled_shells": {"Sc 3d": {"electrons_per_atom": 1.9, "centre_eV": -2.74, "lower_mark_eV": -4.8, "upper_mark_eV": -0.7}, "Ir 5d": {"electrons_per_atom": 8.1, "centre_eV": -3.1, "lower_mark_eV": -4.5, "upper_mark_eV": -1.8}, "Zn 3d": {"electrons_per_atom": 9.9, "centre_eV": -7.41, "lower_mark_eV": -7.5, "upper_mark_eV": -7.2}}, "states_at_the_fermi_level_per_eV_per_atom": 0.21, "mean_states_per_eV_per_atom_in_ranges_from_the_fermi_level": {"−1.5 to 0 eV": 0.4, "−0.3 to 0 eV": 0.23, "0 to 0.3 eV": 0.22, "0 to 1.5 eV": 0.64}, "shares_at_the_fermi_level_percent": {"Sc 3d": 45, "Ir 5d": 18, "the rest": 36}, "states_at_the_fermi_level_per_eV_per_atom_of_its_element": {"Sc 3d": 0.19, "Ir 5d": 0.094, "Zn 3d": 0.01}}, "ground_state": {"method": "r²SCAN", "program": "our DFT code", "energy_above_hull_meV_per_atom": 2, "magnetic_order": "none"}, "notes_on_the_results": {"notes": ["Within 1.5 eV of the Fermi level the density of states, per eV and atom and averaged over about 0.1 eV, is highest (1.01) at the upper end of that range. Within 1.5 eV of the Fermi level it is lowest (0.21) at +0.05 eV."]}, "run_times": {"this_property": ["Our DFT code, r²SCAN single point with density of states (10 atoms, 363 k-points, 1,764-point k-mesh for the density of states): 15 s on 16 vCPUs (AMD EPYC)."]}}